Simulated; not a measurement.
{"material": "amorphous Hf₅₁Ti₂₅Al₂₄ oxide", "family": "amorphous high-κ oxides", "design": {"base": "Hf", "second": "Al", "second_percent": 24, "third": "Ti", "third_percent": 25, "fourth": null, "fourth_percent": 0, "nitrogen": 0}, "nominal_atomic_percent": {"Al": 8.33, "Hf": 17.71, "O": 65.28, "Ti": 8.68}, "method": "The learned potential PET-MAD-S 1.6 cooled 6 melts of about 101 atoms (starting temperature 3800 to 4400 K) at 85 to 97 K/ps, with its pressure corrected to DFT's, to 45% of their starting temperature, and then to 300 K in a few ps. r²SCAN+rVV10 then relaxed each glass's atoms and volume at 0 K. Springs kept the hot anions from pairing. So fast a quench leaves more disorder than a real glass has, and the composition may really crystallise or unmix. VASP then calculated the cells in r²SCAN+rVV10 at one k-point, without spin. A cell counts as relaxed if no force is over 0.15 eV/Å. A learned potential proposes how the ions follow a strain or a field, and directions in which it slides are pinned. That can leave one cell's modulus a fifth too high. The moduli are Voigt's averages, an upper bound. Neighbours are counted within 1.32 times the cation's usual distance to its three nearest anions, and their means are over the cations. The mean bond length averages each kind of bond's median. The formation energy is from the elements' crystals and molecules, whose runs had their own cutoff and k-meshes, with no correction. The electrons' responses are plain r²SCAN's. The spectrum is of independent electrons on a finer mesh, with the empty bands raised by HSE06's shift. Tauc's line is fitted where α is 30,000 to 200,000 per cm, and no gap is given where it ends well below the cells' lowest transitions. The index is at 633 nm, from ε∞ in a finite field, with that spectrum's dispersion.", "check_against_measurements": {"summary": "Against measurements on dense films and bulk glasses of oxides and oxynitrides, this method's mean error, and its root-mean-square error in a change, were: density 1% low and 5% (45 cases); Young's modulus 18% low and 21% (29 cases); index 1% high and 3% (34 cases); dielectric constant κ 3% low and 37% (76 cases); Tauc gap 13% low and 23% (31 cases, and 1 with no value). Over amorphous materials of all sorts, they were 1% high and 2% for 50 bond lengths, and 1% high and 13% for 53 coordination numbers. No formation energy or thermal conductivity was compared.", "properties": {"density": {"bar": "met", "least_change_taken_as_resolved": "12%"}, "Young's modulus": {"bar": "missed, with an error in a change of 21% (23% among films), against a bar of 11% and 64% for predicting no change", "least_change_taken_as_resolved": "26%"}, "refractive index": {"bar": "missed, with an error in a change of 4.1% among films, against a bar of 3.5% and 19% for predicting no change", "least_change_taken_as_resolved": "7%"}, "dielectric constant κ": {"bar": "missed, with an error in a change of 37% (45% among films), against a bar of 15% and 90% for predicting no change", "least_change_taken_as_resolved": "57%"}, "Tauc gap": {"bar": "missed, with an error in a change of 23%, against a bar of 9% and 39% for predicting no change", "least_change_taken_as_resolved": "26%"}, "mean bond length": {"bar": "missed, with an error in a change of 2.7% among films, against a bar of 2% and 22% for predicting no change", "least_change_taken_as_resolved": "4%"}, "mean coordination number": {"bar": "missed, with an error in a change of 13% (15% among films), against a bar of 10% and 69% for predicting no change", "least_change_taken_as_resolved": "17%"}}}, "density_g_per_cm3": {"mean": 6.817, "standard_error": 0.096, "cells": 6}, "youngs_modulus_gpa": {"mean": 140.148, "standard_error": 6.915, "cells": 5}, "refractive_index": {"mean": 2.084, "standard_error": 0.025, "cells": 4}, "static_dielectric_constant": {"mean": 17.978, "standard_error": 1.423, "cells": 4}, "tauc_gap_ev": {"mean": 4.171, "standard_error": 0.086, "cells": 4}, "mean_coordination": {"mean": 5.815, "standard_error": 0.089, "cells": 6}, "mean_bond_length_angstrom": {"mean": 2.013, "standard_error": 0.003, "cells": 6}, "formation_energy_ev_per_atom": {"mean": -3.507, "standard_error": 0.007, "cells": 6}, "reuss_lower_bound_on_youngs_modulus_gpa": 133.161, "neighbours": {"Al": {"O": {"number": 4.64, "median_distance_angstrom": 1.806}}, "Hf": {"O": {"number": 6.574, "median_distance_angstrom": 2.116}}, "O": {"Al": {"number": 0.584, "median_distance_angstrom": 1.806}, "Hf": {"number": 1.788, "median_distance_angstrom": 2.116}, "Ti": {"number": 0.718, "median_distance_angstrom": 1.926}}, "Ti": {"O": {"number": 5.377, "median_distance_angstrom": 1.926}}}, "spectrum": {"note": "Near and below the gap it includes the defect states that so fast a quench leaves.", "photon_energy_ev": [3.2, 3.7, 4.2, 4.7, 5.2, 5.7, 6.2, 6.7, 7.2], "epsilon_2": [0.0, 0.0, 0.017, 0.329, 1.085, 1.918, 2.381, 2.699, 3.309]}, "notes_on_the_results": {"remarks": ["Cell 4 gave no elastic constants. They came out unstable, which this method's noise can cause.", "HSE06's highest filled and lowest empty levels at Γ, which may be a defect's, lie 4.36, 4.11, 4.25, 4.25 eV apart in the cells. It puts the six levels on each side of the gap 1.24 eV further apart, on average, than r²SCAN does.", "Tauc's line is fitted to the cells' mean r²SCAN spectrum of independent electrons, raised by that much, where α is 30,000 to 200,000 cm⁻¹. α first reaches 10,000 cm⁻¹ at 4.50 eV and 100,000 cm⁻¹ at 5.15 eV.", "The cells' own indices are 2.029, 2.113, 2.055, 2.138, and those cells' mean density is 6.873 g/cm³."]}, "run_times": ["melt and quench on the learned potential PET-MAD-S 1.6 (with VASP's single points, to correct its pressure), 6 runs (101 to 103 atoms): 4,138 to 8,704 s each on 4 vCPUs (AMD EPYC, Intel Xeon).", "r²SCAN+rVV10 relaxation in VASP, 6 runs (101 to 103 atoms): 430 to 1,367 s each on 16 vCPUs (AMD EPYC).", "r²SCAN response to a field in VASP, 4 runs (101 to 103 atoms): 898 to 1,822 s each on 16 vCPUs (AMD EPYC, Intel Xeon).", "r²SCAN+rVV10 force constants in VASP, 4 runs (101 to 103 atoms): 430 to 1,225 s each on 16 vCPUs (AMD EPYC, Intel Xeon).", "r²SCAN+rVV10 elastic constants in VASP, 5 runs (101 to 103 atoms): 969 to 1,573 s each on 16 vCPUs (AMD EPYC, Intel Xeon).", "HSE06 levels in VASP, 4 runs (101 to 103 atoms): 158 to 269 s each on 16 vCPUs (AMD EPYC, Intel Xeon).", "r²SCAN optical spectrum in VASP, 4 runs (101 to 103 atoms): 583 to 1,391 s each on 16 vCPUs (AMD EPYC, Intel Xeon).", "r²SCAN+rVV10 elastic constants in VASP, with no result: 1,074 s on 16 vCPUs (Intel Xeon)."]}